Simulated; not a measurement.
{"formula": "TiRh", "space_group": "Cmmm", "property": "Bader charges", "method": {"name": "r²SCAN, with Bader's analysis of the density", "program": "our DFT code", "known_error": "In our tests on over 100 crystals, our DFT code's and VASP's mean charges of an element differed by 0.01 e in the median, and by about 0.3 e at most, in perchlorates, where our DFT code's match a calculation with all the electrons."}, "notes": ["A Bader charge is not an oxidation state: in a salt it's usually smaller, and in an alloy it also counts how the atoms share the space.", "Our own script averages the atoms' charges, and gives any maximum of the density on a bond between two like atoms of a non-metal or metalloid to those atoms.", "Electrons between the atoms, as in an electride, count as an atom's unless the density has a maximum there."], "values": {"mean_charges_e": {"Ti": 1.43, "Rh": -1.43}, "mean_basin_volumes_Å3": {"Ti": 9.6, "Rh": 19.8}}, "structure": {"cell": {"a": 5.961, "b": 6.747, "c": 2.926}, "sites": [["Ti", "4g", 0.2332, 0, 0], ["Rh", "4j", 0, 0.2751, 0.5]], "relaxed_in": "r²SCAN", "starting_structure": "a calculated one from the Open Quantum Materials Database"}, "ground_state": {"method": "r²SCAN", "program": "our DFT code", "energy_above_hull_meV_per_atom": 6, "magnetic_order": "none"}, "notes_on_the_results": {"notes": ["The remaining notes are on the crystal's structure and ground state.", "The crystal lies 6 meV per atom above another structure of this formula, one built by analogy with a form of ZrRh, in space group Cmcm."]}, "run_times": {"this_property": ["Our DFT code, r²SCAN single point with Bader charges (4 atoms, 3,630 k-points): 33 s on 4 vCPUs (Intel Xeon)."]}}